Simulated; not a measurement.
{"formula": "NiRh4Zn2Sn", "space_group": "P4/mmm", "property": "orbital make-up of the electronic states", "method": {"name": "r²SCAN, with Löwdin's projections of the states", "program": "our DFT code", "known_error": "In our tests on 61 crystals, our DFT code and VASP agreed within 0.05 eV on a centre and 1 point on a share nine times in ten, but another choice of orbitals often changes a share by 10 to 60% of itself, and typically moves a centre by 0.1 eV, or by 0.3 for an early metal's d and 0.7 for a metal's p."}, "notes": ["Our DFT code projects the states on free atoms' orbitals, made orthogonal by Löwdin's method, and our own script averages over energy, so counts and shares are approximate.", "A shell's centre is the mean energy of the middle 80% of its filled states, over all its element's atoms, and its marks are the means around their 10% and 90% points. Its count includes its share of the bonds, so a formally empty shell has one too.", "In our tests against measurement (in arXiv:1505.05245 and arXiv:2007.11150), r²SCAN put the d states of Zn and Cd 1.6 to 3.2 eV too high.", "Energies are from the Fermi level, and states are counted down to −12 eV, or −17 for Zn 3d, Sn 5s and Sn 5p. A shell may have gaps between its marks, so its centre is a mean and needn't be a level. Weight in a distant band can pull a mark far out, and the centre too.", "Densities of states are of both spins, and are converged to about 5%, except beside narrow peaks and in dips. Those at the Fermi level are averaged over about 0.1 eV, so beside a steep edge they take in its tail.", "The rest of the states lies in shells that aren't named, such as most elements' outer s, or in no orbital, as between the atoms. Most metals' empty p shells aren't projected on, so their neighbours' counts and shares take in part of that weight.", "These states are calculated without spin–orbit coupling, which would split Sn 5p.", "The remaining notes are on the crystal's structure and ground state.", "r²SCAN can give a metal moments that are too large, or that the real one lacks, and can choose the wrong order."], "structure": {"cell": {"a": 4.287, "c": 6.048}, "sites": [["Ni", "1a", 0, 0, 0], ["Rh", "4i", 0, 0.5, 0.2403], ["Zn", "1b", 0, 0, 0.5], ["Zn", "1c", 0.5, 0.5, 0], ["Sn", "1d", 0.5, 0.5, 0.5]], "relaxed_in": "r²SCAN", "starting_structure": "a calculated one from the Open Quantum Materials Database"}, "values": {"filled_shells": {"Ni 3d": {"electrons_per_atom": 8.6, "centre_eV": -2.43, "lower_mark_eV": -4.1, "upper_mark_eV": -0.9}, "Rh 4d": {"electrons_per_atom": 8.6, "centre_eV": -2.54, "lower_mark_eV": -5.0, "upper_mark_eV": -0.9}, "Zn 3d": {"electrons_per_atom": 10.0, "centre_eV": -7.19, "lower_mark_eV": -7.4, "upper_mark_eV": -6.3}, "Sn 5s": {"electrons_per_atom": 1.3, "centre_eV": -8.78, "lower_mark_eV": -10.3, "upper_mark_eV": -3.9}, "Sn 5p": {"electrons_per_atom": 2.8, "centre_eV": -4.58, "lower_mark_eV": -7.3, "upper_mark_eV": -1.7}}, "states_at_the_fermi_level_per_eV_per_atom": 0.24, "mean_states_per_eV_per_atom_in_ranges_from_the_fermi_level": {"−1.5 to 0 eV": 1.04, "−0.3 to 0 eV": 0.28, "0 to 0.3 eV": 0.54, "0 to 1.5 eV": 0.45}, "shares_at_the_fermi_level_percent": {"Rh 4d": 56, "Ni 3d": 24, "Sn 5p": 5, "Sn 5s": 1, "Zn 3d": 1, "the rest": 13}, "states_at_the_fermi_level_per_eV_per_atom_of_its_element": {"Ni 3d": 0.44, "Rh 4d": 0.26, "Zn 3d": 0.007, "Sn 5s": 0.026, "Sn 5p": 0.1}}, "ground_state": {"method": "r²SCAN", "program": "our DFT code", "energy_above_hull_meV_per_atom": 42, "magnetic_order": "ferromagnetic"}, "notes_on_the_results": {"notes": ["Within 1.5 eV of the Fermi level the density of states, per eV and atom and averaged over about 0.1 eV, is highest (1.85) at the lower end of that range. Within 1.5 eV of the Fermi level it is lowest (0.22) at −0.05 eV."]}, "run_times": {"this_property": ["Our DFT code, r²SCAN single point with density of states (8 atoms, 384 k-points, 2,475-point k-mesh for the density of states, spin-polarised): 35 s on 16 vCPUs (AMD EPYC)."]}}